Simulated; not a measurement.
{"formula": "Sc3Ru2Rh", "space_group": "P4/mmm", "property": "Bader charges", "method": {"name": "r²SCAN, with Bader's analysis of the density", "program": "our DFT code", "known_error": "In our tests on over 100 crystals, our DFT code's and VASP's mean charges of an element differed by 0.01 e in the median, and by about 0.3 e at most, in perchlorates, where our DFT code's match a calculation with all the electrons."}, "notes": ["A Bader charge is not an oxidation state: in a salt it's usually smaller, and in an alloy it also counts how the atoms share the space.", "Our own script averages the atoms' charges, and gives any maximum of the density on a bond between two like atoms of a non-metal or metalloid to those atoms.", "Electrons between the atoms, as in an electride, count as an atom's unless the density has a maximum there."], "structure": {"cell": {"a": 3.199, "c": 9.585}, "sites": [["Sc", "1a", 0, 0, 0], ["Sc", "2g", 0, 0, 0.3294], ["Ru", "2h", 0.5, 0.5, 0.1677], ["Rh", "1d", 0.5, 0.5, 0.5]], "relaxed_in": "r²SCAN", "starting_structure": "a calculated one from the Open Quantum Materials Database"}, "values": {"mean_charges_e": {"Sc": 1.51, "Ru": -1.52, "Rh": -1.47}, "mean_basin_volumes_Å3": {"Sc": 10.0, "Ru": 22.6, "Rh": 22.7}}, "ground_state": {"method": "r²SCAN", "program": "our DFT code", "energy_above_hull_meV_per_atom": 1, "magnetic_order": "none"}, "run_times": {"this_property": ["Our DFT code, r²SCAN single point with Bader charges (6 atoms, 968 k-points): 18 s on 4 vCPUs (AMD EPYC)."]}}